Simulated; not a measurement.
{"material": "monolayer ZrSe₃ on Cu(110)", "family": "contacts to monolayer semiconductors", "design": {"channel": "ZrSe3", "contact": "Cu", "face": "(110)"}, "system": "monolayer ZrSe₃ on Cu(110)", "channel": "ZrSe₃", "contact": "Cu", "contact_structure": "fcc", "contact_face": "(110)", "method": "One unstrained sheet on a slab of the contact, relaxed in r²SCAN+rVV10 by our DFT code, with 0.1 eV of Gaussian smearing, from a structure that the learned potential PET-MAD had chosen and relaxed. The Fermi level and the electrostatic potential are from r²SCAN+rVV10 single points in our DFT code. The work of separation is from r²SCAN+rVV10 single points on the whole and its two parts, in our DFT code. The free sheet's HSE06 band edges, from our DFT code, with corrections for spin–orbit coupling and the k-mesh from r²SCAN+rVV10 in VASP 6.6.1 (our patched build), are placed by the electrostatic potential at the sheet's innermost atoms. The values are the cells' weighted mean. The sheet can shift the work function even of this contact's underside, so that is taken from a single point on each bare slab, with the contact's atoms left in place, in r²SCAN+rVV10 in our DFT code. The change in the vacuum level is counted from that bare underside too, so it includes any change that the sheet makes by moving the contact's top atoms.", "check_against_measurements": {"summary": "Against published spectra of 18 monolayers on clean conductors (such as those of Bruix et al.), hole barriers were 0.20 eV off (root mean square, and 0.64 at worst), and the change from one channel to another 0.13 eV off, while three monolayer transistors' electron barriers (Xing et al. and Liu et al.) were 0.16 to 0.63 eV under the calculated ones. The change from one contact to another is much less sure: in those spectra it was 0.23 eV off, no better than predicting no change (0.20), and in devices, mostly of thicker flakes that were calculated as one sheet, it was 0.34 eV off against 0.42, a gain that rests on one laboratory's series, with only 5 of 14 large calculated changes measured at half their size or more. One more measured contact gave no result, as its relaxation didn't settle. A later comparison, with one spectrum each of MoSSe, WSSe, PtTe₂, phosphorene, arsenene and PbI₂ (such as that of Sakano et al.), was worse: their hole barriers were 0.38 eV off (0.73 for phosphorene), and a change of channel 0.41 eV, against 0.73 for predicting none. Beyond those, only the dichalcogenides of Mo and W, PtSe₂, InSe and GaSe were compared. The other properties, the metallic compounds and most of the other contacts weren't.", "properties": {"electron barrier": {"bar": "missed, with an error of 0.23 eV in a change of contact in spectra, against 0.20 for predicting no change, though it met the bar in devices and, over all the spectra, for a change of channel", "least_change_taken_as_resolved": "0.45 eV"}, "hole barrier": {"bar": "missed, with an error of 0.23 eV in a change of contact in spectra, against 0.20 for predicting no change, though it met the bar in devices and, over all the spectra, for a change of channel", "least_change_taken_as_resolved": "0.45 eV"}}, "failed": {"a barrier's change between two contacts, against spectra": "an error in a change of 0.23 eV, against a bar of 0.40 and 0.20 for predicting no change, though it beat that against devices"}}, "limits": "This is an ideal, clean and static contact to an undoped sheet, unlike a metal that is evaporated straight onto one. The free sheet's edges are moved rigidly, which leaves out the contact's screening of the gap and the mixing of their states. Barriers read from transistors can be far lower. Only pure Fe, Co and Ni have spin, and no charge density wave is looked for, though a contact's free top layer can relax into one. A thin slab's work function and the change in its vacuum level swing with its thickness, and the sheet can settle differently on each slab. Here the two slabs' changes are 0.05 eV apart (1.2% of the work function).", "caution": "Some of these results are doubtful; see the notes after them.", "definitions": "The electron barrier is the sheet's conduction edge less the Fermi level, and the hole barrier the Fermi level less its valence edge. The spacing is between the two facing planes of atoms. The work of separation parts the two without letting either relax.", "free_sheet": {"structure": "ZrSe₃ type", "lattice_A": [3.761, 5.448], "ionisation_energy_eV": 5.752, "electron_affinity_eV": 4.528}, "values": {"electron_barrier_eV": 0.23, "hole_barrier_eV": 0.994, "work_function_of_slab_underside_eV": 4.473, "vacuum_level_change_on_adding_sheet_eV": 0.496, "rigid_work_of_separation_J_per_m2": 1.657, "spacing_between_outer_planes_A": 2.112}, "cells": [{"contact_thickness": "7 planes", "contact_strains": [0.02, -0.0042], "area_A2": 81.97, "weight": 0.5, "values": {"electron_barrier_eV": 0.239, "hole_barrier_eV": 0.985, "work_function_of_slab_underside_eV": 4.455, "vacuum_level_change_on_adding_sheet_eV": 0.523, "rigid_work_of_separation_J_per_m2": 1.618, "spacing_between_outer_planes_A": 2.115}, "largest_force_eV_per_A": 0.026, "structure_from_learned_potential": {"cell_A": [[7.522, 0.0, 0.0], [0.0, 10.897, 0.0], [0.0, 0.0, 29.803]], "symbols": ["Zr", "Zr", "Se", "Se", "Se", "Se", "Se", "Se", "Zr", "Zr", "Se", "Se", "Se", "Se", "Se", "Se", "Zr", "Zr", "Se", "Se", "Se", "Se", "Se", "Se", "Zr", "Zr", "Se", "Se", "Se", "Se", "Se", "Se", "Cu", "Cu", "Cu", "Cu", "Cu", "Cu", "Cu", "Cu", "Cu", "Cu", "Cu", "Cu", "Cu", "Cu", "Cu", "Cu", "Cu", "Cu", "Cu", "Cu", "Cu", "Cu", "Cu", "Cu", "Cu", "Cu", "Cu", "Cu", "Cu", "Cu", "Cu", "Cu", "Cu", "Cu", "Cu", "Cu", "Cu", "Cu", "Cu", "Cu", "Cu", "Cu", "Cu", "Cu", "Cu", "Cu", "Cu", "Cu", "Cu", "Cu", "Cu", "Cu", "Cu", "Cu", "Cu", "Cu", "Cu", "Cu", "Cu", "Cu", "Cu", "Cu", "Cu"], "positions_A": [[5.012, 7.237, 21.174], [6.852, 9.996, 18.131], [4.972, 8.605, 16.599], [6.891, 8.409, 22.803], [4.894, 11.32, 16.445], [6.89, 11.498, 22.734], [4.982, 9.972, 20.1], [6.88, 12.695, 19.13], [5.01, 12.685, 21.129], [6.928, 15.419, 18.128], [5.129, 14.073, 16.441], [6.898, 13.853, 22.756], [5.054, 16.783, 16.603], [6.898, 16.947, 22.782], [5.041, 15.408, 20.104], [6.882, 18.147, 19.199], [8.773, 7.237, 21.166], [10.615, 9.973, 18.124], [8.726, 8.587, 16.676], [10.647, 8.411, 22.8], [8.71, 11.334, 16.552], [10.644, 11.499, 22.735], [8.743, 9.97, 20.104], [10.663, 12.692, 19.13], [8.771, 12.685, 21.119], [10.691, 15.396, 18.132], [8.834, 14.055, 16.549], [10.652, 13.854, 22.756], [8.82, 16.799, 16.676], [10.654, 16.948, 22.786], [8.804, 15.41, 20.107], [10.664, 18.134, 19.198], [6.696, 2.501, 14.442], [3.338, 1.134, 14.436], [0.058, 0.042, 14.432], [5.791, 4.857, 14.47], [2.444, 3.582, 14.432], [5.014, 7.265, 14.424], [1.661, 6.037, 14.351], [4.243, 9.676, 14.476], [0.844, 8.485, 14.351], [1.252, 1.815, 13.168], [5.466, 0.614, 13.199], [2.123, 10.277, 13.168], [0.385, 4.252, 13.165], [4.565, 3.021, 13.2], [7.083, 6.653, 13.186], [3.742, 5.444, 13.176], [6.287, 9.084, 13.174], [2.947, 7.876, 13.188], [3.343, 1.211, 11.953], [0.0, 10.896, 11.953], [4.179, 9.686, 11.953], [2.507, 3.632, 11.953], [6.686, 2.421, 11.953], [1.672, 6.054, 11.953], [5.851, 4.843, 11.953], [0.836, 8.475, 11.953], [5.015, 7.264, 11.953], [5.433, 0.605, 10.665], [2.09, 10.291, 10.665], [6.268, 9.08, 10.665], [4.597, 3.027, 10.665], [1.254, 1.816, 10.665], [3.761, 5.448, 10.665], [0.418, 4.238, 10.665], [2.925, 7.87, 10.665], [7.104, 6.659, 10.665], [0.0, 0.0, 9.445], [4.179, 9.686, 9.445], [0.836, 8.475, 9.445], [6.686, 2.421, 9.445], [3.343, 1.211, 9.445], [5.851, 4.843, 9.445], [2.507, 3.632, 9.445], [5.015, 7.264, 9.445], [1.672, 6.054, 9.445], [2.09, 10.291, 8.124], [6.268, 9.08, 8.124], [2.925, 7.87, 8.124], [1.254, 1.816, 8.124], [5.433, 0.605, 8.124], [0.418, 4.238, 8.124], [4.597, 3.027, 8.124], [7.104, 6.659, 8.124], [3.761, 5.448, 8.124], [4.179, 9.686, 7.0], [0.836, 8.475, 7.0], [5.015, 7.264, 7.0], [3.343, 1.211, 7.0], [0.0, 0.0, 7.0], [2.507, 3.632, 7.0], [6.686, 2.421, 7.0], [1.672, 6.054, 7.0], [5.851, 4.843, 7.0]]}, "structure_after_dft": {"cell_A": [[7.522, 0.0, 0.0], [0.0, 10.897, 0.0], [0.0, 0.0, 29.803]], "symbols": ["Zr", "Zr", "Se", "Se", "Se", "Se", "Se", "Se", "Zr", "Zr", "Se", "Se", "Se", "Se", "Se", "Se", "Zr", "Zr", "Se", "Se", "Se", "Se", "Se", "Se", "Zr", "Zr", "Se", "Se", "Se", "Se", "Se", "Se", "Cu", "Cu", "Cu", "Cu", "Cu", "Cu", "Cu", "Cu", "Cu", "Cu", "Cu", "Cu", "Cu", "Cu", "Cu", "Cu", "Cu", "Cu", "Cu", "Cu", "Cu", "Cu", "Cu", "Cu", "Cu", "Cu", "Cu", "Cu", "Cu", "Cu", "Cu", "Cu", "Cu", "Cu", "Cu", "Cu", "Cu", "Cu", "Cu", "Cu", "Cu", "Cu", "Cu", "Cu", "Cu", "Cu", "Cu", "Cu", "Cu", "Cu", "Cu", "Cu", "Cu", "Cu", "Cu", "Cu", "Cu", "Cu", "Cu", "Cu", "Cu", "Cu", "Cu"], "positions_A": [[5.01, 7.249, 21.13], [6.863, 9.998, 18.096], [4.966, 8.58, 16.615], [6.89, 8.441, 22.737], [4.881, 11.296, 16.404], [6.891, 11.509, 22.673], [4.988, 9.975, 20.078], [6.875, 12.703, 19.07], [5.01, 12.698, 21.072], [6.935, 15.434, 18.104], [5.137, 14.109, 16.396], [6.897, 13.89, 22.67], [5.054, 16.823, 16.614], [6.893, 16.954, 22.735], [5.032, 15.422, 20.077], [6.887, 18.152, 19.157], [8.771, 7.25, 21.128], [10.607, 9.967, 18.105], [8.725, 8.589, 16.669], [10.65, 8.444, 22.734], [8.714, 11.333, 16.534], [10.645, 11.507, 22.671], [8.74, 9.979, 20.087], [10.667, 12.696, 19.071], [8.771, 12.698, 21.06], [10.678, 15.403, 18.095], [8.827, 14.067, 16.531], [10.651, 13.888, 22.672], [8.817, 16.813, 16.666], [10.652, 16.956, 22.738], [8.801, 15.419, 20.086], [10.656, 18.142, 19.157], [6.684, 2.477, 14.448], [3.349, 1.151, 14.447], [0.034, 0.036, 14.448], [5.785, 4.855, 14.505], [2.474, 3.59, 14.451], [5.015, 7.262, 14.424], [1.666, 6.036, 14.362], [4.246, 9.669, 14.505], [0.842, 8.487, 14.362], [1.254, 1.815, 13.196], [5.46, 0.603, 13.21], [2.12, 10.284, 13.186], [0.388, 4.243, 13.186], [4.57, 3.026, 13.21], [7.087, 6.645, 13.2], [3.744, 5.445, 13.185], [6.286, 9.081, 13.185], [2.943, 7.881, 13.2], [3.343, 1.211, 11.971], [0.0, 10.896, 11.971], [4.179, 9.686, 11.971], [2.507, 3.632, 11.971], [6.686, 2.421, 11.971], [1.672, 6.054, 11.971], [5.851, 4.843, 11.971], [0.836, 8.475, 11.971], [5.015, 7.264, 11.971], [5.433, 0.605, 10.683], [2.09, 10.291, 10.683], [6.268, 9.08, 10.683], [4.597, 3.027, 10.683], [1.254, 1.816, 10.683], [3.761, 5.448, 10.683], [0.418, 4.238, 10.683], [2.925, 7.87, 10.683], [7.104, 6.659, 10.683], [0.0, 0.0, 9.465], [4.179, 9.686, 9.465], [0.836, 8.475, 9.465], [6.686, 2.421, 9.465], [3.343, 1.211, 9.465], [5.851, 4.843, 9.465], [2.507, 3.632, 9.465], [5.015, 7.264, 9.465], [1.672, 6.054, 9.465], [2.09, 10.291, 8.146], [6.268, 9.08, 8.146], [2.925, 7.87, 8.146], [1.254, 1.816, 8.146], [5.433, 0.605, 8.146], [0.418, 4.238, 8.146], [4.597, 3.027, 8.146], [7.104, 6.659, 8.146], [3.761, 5.448, 8.146], [4.179, 9.686, 7.024], [0.836, 8.475, 7.024], [5.015, 7.264, 7.024], [3.343, 1.211, 7.024], [0.0, 0.0, 7.024], [2.507, 3.632, 7.024], [6.686, 2.421, 7.024], [1.672, 6.054, 7.024], [5.851, 4.843, 7.024]]}}, {"contact_thickness": "8 planes", "contact_strains": [0.02, -0.0042], "area_A2": 81.97, "weight": 0.5, "values": {"electron_barrier_eV": 0.222, "hole_barrier_eV": 1.002, "work_function_of_slab_underside_eV": 4.491, "vacuum_level_change_on_adding_sheet_eV": 0.468, "rigid_work_of_separation_J_per_m2": 1.696, "spacing_between_outer_planes_A": 2.109}, "largest_force_eV_per_A": 0.024, "structure_from_learned_potential": {"cell_A": [[7.522, 0.0, 0.0], [0.0, 10.897, 0.0], [0.0, 0.0, 31.073]], "symbols": ["Zr", "Zr", "Se", "Se", "Se", "Se", "Se", "Se", "Zr", "Zr", "Se", "Se", "Se", "Se", "Se", "Se", "Zr", "Zr", "Se", "Se", "Se", "Se", "Se", "Se", "Zr", "Zr", "Se", "Se", "Se", "Se", "Se", "Se", "Cu", "Cu", "Cu", "Cu", "Cu", "Cu", "Cu", "Cu", "Cu", "Cu", "Cu", "Cu", "Cu", "Cu", "Cu", "Cu", "Cu", "Cu", "Cu", "Cu", "Cu", "Cu", "Cu", "Cu", "Cu", "Cu", "Cu", "Cu", "Cu", "Cu", "Cu", "Cu", "Cu", "Cu", "Cu", "Cu", "Cu", "Cu", "Cu", "Cu", "Cu", "Cu", "Cu", "Cu", "Cu", "Cu", "Cu", "Cu", "Cu", "Cu", "Cu", "Cu", "Cu", "Cu", "Cu", "Cu", "Cu", "Cu", "Cu", "Cu", "Cu", "Cu", "Cu", "Cu", "Cu", "Cu", "Cu", "Cu", "Cu", "Cu", "Cu", "Cu"], "positions_A": [[4.187, 4.244, 22.402], [6.103, 6.969, 19.397], [4.306, 5.618, 17.717], [6.075, 5.413, 24.03], [4.229, 8.335, 17.874], [6.071, 8.503, 24.048], [4.216, 6.964, 21.374], [6.055, 9.703, 20.467], [4.184, 9.692, 22.442], [6.026, 12.445, 19.403], [4.145, 11.054, 17.871], [6.064, 10.862, 24.073], [4.069, 13.762, 17.716], [6.066, 13.954, 24.008], [4.156, 12.424, 21.373], [6.057, 15.145, 20.404], [7.948, 4.244, 22.392], [9.867, 6.947, 19.402], [8.01, 5.604, 17.822], [9.83, 5.414, 24.03], [7.994, 8.35, 17.947], [9.827, 8.505, 24.052], [7.979, 6.966, 21.376], [9.836, 9.691, 20.466], [7.946, 9.692, 22.434], [9.789, 12.422, 19.397], [7.898, 11.038, 17.944], [9.819, 10.864, 24.07], [7.885, 13.783, 17.822], [9.822, 13.954, 24.009], [7.917, 12.423, 21.377], [9.84, 15.143, 20.404], [6.745, 2.471, 15.704], [3.407, 1.2, 15.742], [0.007, 0.016, 15.62], [5.856, 4.922, 15.707], [2.504, 3.556, 15.706], [4.951, 7.276, 15.743], [1.612, 6.009, 15.699], [4.179, 9.687, 15.694], [0.826, 8.464, 15.62], [1.286, 1.803, 14.432], [5.451, 0.61, 14.44], [2.111, 10.299, 14.454], [0.417, 4.238, 14.434], [4.63, 3.034, 14.463], [7.071, 6.674, 14.432], [3.728, 5.442, 14.463], [6.246, 9.073, 14.453], [2.907, 7.867, 14.44], [3.343, 1.211, 13.219], [0.0, 10.896, 13.219], [4.179, 9.686, 13.219], [2.507, 3.632, 13.219], [6.686, 2.421, 13.219], [1.672, 6.054, 13.219], [5.851, 4.843, 13.219], [0.836, 8.475, 13.219], [5.015, 7.264, 13.219], [5.433, 0.605, 11.933], [2.09, 10.291, 11.933], [6.268, 9.08, 11.933], [4.597, 3.027, 11.933], [1.254, 1.816, 11.933], [3.761, 5.448, 11.933], [0.418, 4.238, 11.933], [2.925, 7.87, 11.933], [7.104, 6.659, 11.933], [0.0, 0.0, 10.694], [4.179, 9.686, 10.694], [0.836, 8.475, 10.694], [6.686, 2.421, 10.694], [3.343, 1.211, 10.694], [5.851, 4.843, 10.694], [2.507, 3.632, 10.694], [5.015, 7.264, 10.694], [1.672, 6.054, 10.694], [2.09, 10.291, 9.439], [6.268, 9.08, 9.439], [2.925, 7.87, 9.439], [1.254, 1.816, 9.439], [5.433, 0.605, 9.439], [0.418, 4.238, 9.439], [4.597, 3.027, 9.439], [7.104, 6.659, 9.439], [3.761, 5.448, 9.439], [4.179, 9.686, 8.137], [0.836, 8.475, 8.137], [5.015, 7.264, 8.137], [3.343, 1.211, 8.137], [0.0, 0.0, 8.137], [2.507, 3.632, 8.137], [6.686, 2.421, 8.137], [1.672, 6.054, 8.137], [5.851, 4.843, 8.137], [6.268, 9.08, 7.0], [2.925, 7.87, 7.0], [7.104, 6.659, 7.0], [5.433, 0.605, 7.0], [2.09, 10.291, 7.0], [4.597, 3.027, 7.0], [1.254, 1.816, 7.0], [3.761, 5.448, 7.0], [0.418, 4.238, 7.0]]}, "structure_after_dft": {"cell_A": [[7.522, 0.0, 0.0], [0.0, 10.897, 0.0], [0.0, 0.0, 31.073]], "symbols": ["Zr", "Zr", "Se", "Se", "Se", "Se", "Se", "Se", "Zr", "Zr", "Se", "Se", "Se", "Se", "Se", "Se", "Zr", "Zr", "Se", "Se", "Se", "Se", "Se", "Se", "Zr", "Zr", "Se", "Se", "Se", "Se", "Se", "Se", "Cu", "Cu", "Cu", "Cu", "Cu", "Cu", "Cu", "Cu", "Cu", "Cu", "Cu", "Cu", "Cu", "Cu", "Cu", "Cu", "Cu", "Cu", "Cu", "Cu", "Cu", "Cu", "Cu", "Cu", "Cu", "Cu", "Cu", "Cu", "Cu", "Cu", "Cu", "Cu", "Cu", "Cu", "Cu", "Cu", "Cu", "Cu", "Cu", "Cu", "Cu", "Cu", "Cu", "Cu", "Cu", "Cu", "Cu", "Cu", "Cu", "Cu", "Cu", "Cu", "Cu", "Cu", "Cu", "Cu", "Cu", "Cu", "Cu", "Cu", "Cu", "Cu", "Cu", "Cu", "Cu", "Cu", "Cu", "Cu", "Cu", "Cu", "Cu", "Cu"], "positions_A": [[4.185, 4.246, 22.301], [6.122, 6.98, 19.338], [4.326, 5.645, 17.646], [6.072, 5.438, 23.901], [4.239, 8.374, 17.858], [6.068, 8.504, 23.977], [4.212, 6.969, 21.311], [6.059, 9.699, 20.401], [4.185, 9.695, 22.37], [6.028, 12.436, 19.327], [4.13, 11.015, 17.858], [6.065, 10.887, 23.977], [4.044, 13.743, 17.641], [6.066, 13.957, 23.906], [4.157, 12.421, 21.31], [6.053, 15.145, 20.302], [7.946, 4.246, 22.29], [9.864, 6.954, 19.329], [8.018, 5.623, 17.765], [9.827, 5.436, 23.904], [7.996, 8.383, 17.923], [9.826, 8.506, 23.979], [7.982, 6.968, 21.321], [9.832, 9.691, 20.401], [7.946, 9.695, 22.367], [9.77, 12.41, 19.337], [7.896, 11.006, 17.921], [9.824, 10.888, 23.974], [7.874, 13.767, 17.761], [9.82, 13.954, 23.903], [7.91, 12.422, 21.32], [9.84, 15.14, 20.302], [6.715, 2.455, 15.695], [3.409, 1.201, 15.75], [0.009, 0.016, 15.614], [5.843, 4.898, 15.699], [2.514, 3.579, 15.7], [4.949, 7.275, 15.752], [1.644, 6.024, 15.693], [4.179, 9.686, 15.671], [0.828, 8.462, 15.614], [1.284, 1.812, 14.453], [5.452, 0.607, 14.449], [2.108, 10.306, 14.466], [0.418, 4.238, 14.464], [4.622, 3.026, 14.472], [7.074, 6.664, 14.453], [3.736, 5.45, 14.471], [6.25, 9.066, 14.466], [2.907, 7.87, 14.449], [3.343, 1.211, 13.229], [0.0, 10.896, 13.229], [4.179, 9.686, 13.229], [2.507, 3.632, 13.229], [6.686, 2.421, 13.229], [1.672, 6.054, 13.229], [5.851, 4.843, 13.229], [0.836, 8.475, 13.229], [5.015, 7.264, 13.229], [5.433, 0.605, 11.962], [2.09, 10.291, 11.962], [6.268, 9.08, 11.962], [4.597, 3.027, 11.962], [1.254, 1.816, 11.962], [3.761, 5.448, 11.962], [0.418, 4.238, 11.962], [2.925, 7.87, 11.962], [7.104, 6.659, 11.962], [0.0, 0.0, 10.728], [4.179, 9.686, 10.728], [0.836, 8.475, 10.728], [6.686, 2.421, 10.728], [3.343, 1.211, 10.728], [5.851, 4.843, 10.728], [2.507, 3.632, 10.728], [5.015, 7.264, 10.728], [1.672, 6.054, 10.728], [2.09, 10.291, 9.482], [6.268, 9.08, 9.482], [2.925, 7.87, 9.482], [1.254, 1.816, 9.482], [5.433, 0.605, 9.482], [0.418, 4.238, 9.482], [4.597, 3.027, 9.482], [7.104, 6.659, 9.482], [3.761, 5.448, 9.482], [4.179, 9.686, 8.193], [0.836, 8.475, 8.193], [5.015, 7.264, 8.193], [3.343, 1.211, 8.193], [0.0, 0.0, 8.193], [2.507, 3.632, 8.193], [6.686, 2.421, 8.193], [1.672, 6.054, 8.193], [5.851, 4.843, 8.193], [6.268, 9.08, 7.058], [2.925, 7.87, 7.058], [7.104, 6.659, 7.058], [5.433, 0.605, 7.058], [2.09, 10.291, 7.058], [4.597, 3.027, 7.058], [1.254, 1.816, 7.058], [3.761, 5.448, 7.058], [0.418, 4.238, 7.058]]}}], "notes_on_the_results": {"notes": ["in the slab's own method the sheet's conduction edge lies at −0.03 eV from the Fermi level, so with 0.1 eV of smearing electrons enter that band and hold the Fermi level there; the electron barrier uses HSE06's edge with its spin–orbit shift, which lies at +0.26 eV from that one", "a bond in the sheet has changed by over 10%, so the barriers only say where the free sheet's edges would lie"]}, "run_times": ["starting structure from the learned potential PET-MAD, 2 runs (95 to 104 atoms): 64 to 85 s each on 16 vCPUs (AMD EPYC).", "r²SCAN+rVV10 relaxation in our DFT code (95 atoms): 953 s on 16 vCPUs (AMD EPYC).", "r²SCAN+rVV10 single point in our DFT code, 2 runs (95 to 104 atoms): 155 to 287 s each on 60 vCPUs (AMD EPYC).", "r²SCAN+rVV10 single points on the whole and its two parts in our DFT code (95 atoms): 785 s on 16 vCPUs (AMD EPYC).", "r²SCAN+rVV10 relaxation in our DFT code (104 atoms): 481 s on 60 vCPUs (AMD EPYC).", "r²SCAN+rVV10 single points on the whole and its two parts in our DFT code (104 atoms): 303 s on 60 vCPUs (AMD EPYC).", "single point in r²SCAN+rVV10, in our DFT code, 2 runs (63 to 72 atoms): 67 to 79 s each on 16 vCPUs (AMD EPYC)."]}